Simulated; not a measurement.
{"formula": "Th3Ge2", "space_group": "P4/mbm", "property": "relaxed structure and formation energy", "method": {"name": "r²SCAN", "program": "our DFT code", "known_error": "On alloys and other crystals with few anions or none in our tests, it missed measured formation enthalpies by 0.05 eV per atom and volumes by 1.5% on average. Its competing phases and elements may have used one too. Put on one zero, their energies agreed within 0.13 meV per atom in nine of ten, but about one magnetic run in fifty ended in another state."}, "notes": ["A learned potential took the relaxation's first steps, and DFT finished it. No distortion of lower symmetry was looked for, except any that an order of spins or orbitals brings, so the crystal may be unstable against one.", "The values with spin–orbit coupling rest on a further run, with no atom moved. All the others leave it out. In our tests on ThN and ThTe, the coupling raised the formation energy by 0.01 eV per atom in our DFT code, but by 0.06 and 0.03 in VASP.", "The hull is built from a list of measured and predicted phases of these elements, in the same method. Most of those were relaxed by a learned potential and then loosely by DFT, which in a few left the potential's cell as it was.", "In our tests the cohesive energies of Th to Cm missed by up to 1 eV per atom.", "The states at the Fermi level are averaged over about 0.1 eV.", "A label such as Th1 counts that element's sites, in the structure's order.", "The formation energy is relative to fcc Th and diamond Ge.", "Our list of phases has no other structure of this formula, so none was compared.", "Thorium has no stable isotope, so this crystal is radioactive."], "structure": {"cell": {"a": 8, "c": 4.16}, "sites": [["Th", "2a", 0, 0, 0], ["Th", "4h", 0.1769, 0.6769, 0.5], ["Ge", "4g", 0.3789, 0.8789, 0]], "relaxed_in": "r²SCAN", "before_relaxation": {"source": "a measured one from the Crystallography Open Database", "space_group": "P4/mbm", "cell": {"a": 7.951, "c": 4.194}, "sites": [["Th", "2a", 0, 0, 0], ["Th", "4h", 0.18, 0.68, 0.5], ["Ge", "4g", 0.39, 0.89, 0]]}}, "values": {"formation_energy_eV_per_atom": -0.749, "energy_above_hull_meV_per_atom": 0, "cohesive_energy_eV_per_atom": 5.87, "band_gap_eV": 0.0, "states_at_fermi_level_per_eV_per_atom": 0.82, "unenhanced_sommerfeld_coefficient_mJ_per_K2_per_mol_of_atoms": 1.94, "density_g_per_cm3": 10.5, "volume_Å3_per_atom": 26.62, "magnetic_order": "none", "formation_energy_with_spin_orbit_eV_per_atom": -0.758, "band_gap_with_spin_orbit_eV": 0.0, "states_at_fermi_level_with_spin_orbit_per_eV_per_atom": 0.78, "dimensions_of_bonding": 3, "is_polar": false, "nearest_neighbours_Å": {"Ge–Ge": 2.74, "Th–Ge": 3.09}, "neighbours": {"Th1": "4 Ge at 3.18 Å and 8 Th at 3.61 Å", "Th2": "6 Ge (2 at 3.09 and 4 at 3.19 Å) and 5 Th (4 at 3.61 and 1 at 4.00 Å)", "Ge": "1 Ge at 2.74 Å and 8 Th (2 at 3.09, 2 at 3.18 and 4 at 3.19 Å)"}, "lowest_mixture_of_other_formulas": [{"formula": "Th2Ge", "space_group": "I4/mcm", "share_of_atoms": 0.6, "formation_energy_eV_per_atom": -0.636, "structure_is_from": "the Materials Project"}, {"formula": "ThGe", "space_group": "Fm-3m", "share_of_atoms": 0.4, "formation_energy_eV_per_atom": -0.909, "structure_is_from": "the Materials Project"}], "energy_above_that_mixture_meV_per_atom": -4}, "measured": ["Measured at an unlisted temperature: a = 7.951 Å and c = 4.194 Å (Tharp et al., Journal of the Electrochemical Society 105, 473, 1958; COD 1539178). The relaxed volume is 0.4% larger. In the measured cell, the relaxed fractional coordinates put every atom within 0.13 Å of its measured place. One Ge atom's nearest Ge in the measured crystal lies at 2.47 Å, and in the relaxed one those two lie 2.74 Å apart. Either the calculation or the measurement may be at fault, since published coordinates are often much less sure than the cell.", "Measured: density 10.48 g/cm³ (tetragonal).", "Measured: volume 26.51 Å³/atom (diffraction)."], "notes_on_the_results": {"notes": ["The relaxed crystal is itself among the listed phases, one from the Materials Project, and the Materials Project or the COD lists a sample in its space group.", "No lower state came from starting with parallel or opposed spins. The first, coarse run had moments, which died in the relaxation."]}, "run_times": {"relaxation_and_ground_state": ["Our DFT code, r²SCAN single point, 8 runs (10 atoms): from 15 s (192 k-points, light settings) to 40 s (160 k-points, spin-polarised, light settings) on 4 vCPUs (AMD EPYC), summing to 3.6 min.", "Our DFT code, r²SCAN single point, 3 runs (20 atoms, spin-polarised, light settings): from 22 s (96 k-points) to 33 s (80 k-points) on 16 vCPUs (AMD EPYC), summing to 78 s.", "Our DFT code, r²SCAN relaxation, 2 runs (10 atoms, 160 k-points, spin-polarised, 5 steps): 15 to 19 s each on 16 vCPUs (AMD EPYC).", "Our DFT code, r²SCAN single point with band energies (10 atoms, 160 k-points, bands at 108 k-points): 15 s on 16 vCPUs (AMD EPYC).", "Our DFT code, r²SCAN single point with density of states (10 atoms, 64 k-points, 512-point k-mesh for the density of states): 31 s on 4 vCPUs (AMD EPYC).", "Our DFT code, r²SCAN+SOC single point with density of states (10 atoms, 64 k-points, 512-point k-mesh for the density of states): 31 s on 16 vCPUs (AMD EPYC).", "Together these used 59 vCPU-minutes."]}}